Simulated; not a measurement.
{"formula": "LaPd2Si", "space_group": "Cmcm", "property": "electric field gradients and quadrupole couplings", "method": {"name": "r²SCAN", "program": "our DFT code", "known_error": "In our tests on 74 crystals, 83 quadrupole couplings of various elements lay typically 10% from the measured ones, and within 25% four times in five, though small ones can be far off."}, "notes": ["The gradients are for atoms at rest. Vzz is the tensor's principal value of largest size. A coupling is the size of eQVzz/h, for the isotope's tabulated quadrupole moment Q (Stone, IAEA, INDC(NDS)-0833, 2021). A site's number counts its element's sites in the structure's order."], "caution": "Some of these results are doubtful; see the notes after them.", "values": {"sites": {"La": {"Vzz_1e21_V_per_m2": -4.31, "asymmetry": 0.47, "Vzz_axis": "along a", "isotope": "139La", "quadrupole_coupling_size_MHz": 21.5, "highest_NQR_line_MHz": 4.49}, "Pd1": {"Vzz_1e21_V_per_m2": -14.8, "asymmetry": 0.9, "isotope": "105Pd", "quadrupole_coupling_size_MHz": 237, "highest_NQR_line_MHz": 63.6}, "Pd2": {"Vzz_1e21_V_per_m2": 0.61, "asymmetry": 0.84, "isotope": "105Pd", "quadrupole_coupling_size_MHz": 9.74, "highest_NQR_line_MHz": 2.65}, "Si": {"Vzz_1e21_V_per_m2": -0.33, "asymmetry": 0.94}}}, "structure": {"cell": {"a": 4.134, "b": 18.533, "c": 4.179}, "sites": [["La", "4c", 0, 0.1036, 0.25], ["Pd", "4c", 0, 0.4515, 0.25], ["Pd", "4c", 0, 0.7503, 0.25], ["Si", "4c", 0, 0.3197, 0.25]], "relaxed_in": "r²SCAN", "starting_structure": "a calculated one from the Open Quantum Materials Database"}, "ground_state": {"method": "r²SCAN", "program": "our DFT code", "energy_above_hull_meV_per_atom": 0, "magnetic_order": "none"}, "notes_on_the_results": {"notes": ["The gradient at Pd1 and Pd2 is what is left of large parts that cancel. In our repeats of gradients over 0.3 × 10²¹ V/m² that passed our other checks, our DFT code's and VASP's sizes differed by over a quarter at 3 of 36 sites of Pd and 12 of 55 of Pt.", "At Pd1, Pd2 and Si, a coarser mesh of k-points may change the gradient by up to a quarter, or by 0.04 × 10²¹ V/m² where it is small.", "Where the asymmetry is near 1, Vzz's sign and axis say little."]}, "run_times": {"this_property": ["Our DFT code, r²SCAN single point with electric field gradients, 2 runs (8 atoms): 12 s (1,200 k-points) and 21 s (2,520 k-points) on 16 vCPUs (AMD EPYC)."]}}